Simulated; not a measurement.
{"fragment": "Co(acac)3", "formula": "CoC15H21O6", "abbreviations": {"acac": "acetylacetonate, C5H7O2"}, "face": "CoAl(110)", "about": "Part of a network of reactions for the thermal atomic layer deposition of CoAl on itself. The slab was cut from the crystal at rev-vdW-DF2's lattice (a = 2.839 Å), and is 6.2 Å thick, with its lowest 50% of atoms held and Al and Co outermost. It's the face that NiAl and RhAl have lowest in rev-vdW-DF2, and its surface energy is 5% above that of CoAl's own lowest, (210), at the middle of the film's range of chemical potentials. In rev-vdW-DF2's tests of this slab with Cl, CO and an adatom, a finer k-mesh than the energies' moved an energy of adsorption by up to 0.02 eV (0.8%), a wider cell (where the site was the same) by 0.006 eV (0.3%), and more held layers by 0.04 eV (1.9%), where the percentages are of those energies' mean size. The clean slab has no moment in rev-vdW-DF2, but r²SCAN+rVV10 has a magnetic state that is 41 meV an atom lower, which isn't used.", "method": "Plane-wave PAW DFT. rev-vdW-DF2 made the structures and vibrations, from starts that learned potentials proposed, and r²SCAN+rVV10, optB88-vdW and RPBE are single points on those structures. optB88-vdW is close kin to rev-vdW-DF2, so their agreement shows little, and RPBE has no dispersion, so it binds large fragments too weakly. A star marks what is adsorbed. Each fragment is alone in its cell on a clean face, where a film that grows is crowded and rough. Energies are electronic, with no zero-point energy unless they say so. The slab is Al56Co56, with its lowest 56 atoms held, in a cell of 1.60 nm² by 27.5 Å, with a dipole correction. Its k-mesh is 2×2 shifted for structures and 2×2 shifted for energies, which are extrapolated from a Gaussian smearing of 0.2 eV. Each energy had a search for lower electronic states. rev-vdW-DF2's also tested for a magnet, and the other methods have spin only where it found one. Free molecules and solids were relaxed in rev-vdW-DF2 too, in cells and meshes of their own, and each method has one cutoff for them and the slab. Atoms count as bonded within 1.22 times the sum of their covalent radii plus 0.1 Å, and hollows of different stacking aren't told apart. Wavenumbers are with the slab held still, so by the reduced mass the stretch of a bond to one of its atoms is too low, by up to about half where that atom is much the lighter.", "search": "The learned potential PET-MAD relaxed 112 starts, which were made by bringing the free molecule down onto the face, so a form that lies behind a barrier isn't among them. It then tried 96 changes to the lowest. Another learned potential relaxed 144 more starts. DFT relaxed 4 of the proposed structures. Its metal stayed off the slab. ", "known_errors": ["Against 9 binding energies of H, O and small molecules on Ru, Rh and Ir, derived from measurements, the mean absolute error was 0.33 eV (29% of the mean size) in rev-vdW-DF2, 0.49 (43%) in r²SCAN+rVV10, 0.33 (29%) in optB88-vdW and 0.29 (25%) in RPBE. In rev-vdW-DF2, all of them were too strong. RPBE's error is mostly that of NH₃ and two alkanes, which it binds too weakly or not at all. In rev-vdW-DF2, 7 differences between them of over 0.2 eV (0.61 on average) were 25% off, and 100% had the right sign. So rev-vdW-DF2 missed our pass mark (0.2 eV and 25%, with differences under 50% off and 85% right in sign). Trends between faces are barely tested. No measured case had a halogen, a precursor or a large ligand, or was on Mo or a compound.", "In all 26 whole reactions that were checked against tabulated enthalpies (of metal halides, carbonyls and RuO₄), all four methods put the way from the gaseous precursor to the film too far uphill, by a mean 1.6 to 1.9 eV a molecule (47% to 57% of the mean size). Their spread doesn't show this error, and how it's shared among the steps is unknown.", "A random 75 early fragments were searched again, about three times as hard and from another seed. In rev-vdW-DF2 that found a state over 0.1 eV lower (3% of a mean formation energy) in 6 of them, by at most 0.8 eV. The larger ones among them had had about 50 to 65 starts on PET-MAD, where later ones have 112."], "first_starts_that_became_something_else_on_PET-MAD": {"Co(CH3C(O)CHC(CH2)O)(acac)2* + H*": 1}, "adsorption_energy_eV": {"reaction": "Co(acac)3(g) → Co(acac)3*", "rev-vdW-DF2": -2.26, "r²SCAN+rVV10": -2.81, "optB88-vdW": -2.21, "RPBE": 1.4, "range": "4.21 eV, 194% of their mean size (0.60 eV without RPBE)", "signs": "differ, but only by RPBE's"}, "formation_energy_eV": {"reaction": "Co(solid) + 15 CH4(g) + 6 H2O(g) → Co(acac)3* + 25.5 H2(g)", "rev-vdW-DF2": 13.71, "r²SCAN+rVV10": 14.87, "optB88-vdW": 13.1, "RPBE": 20.55, "range": "7.45 eV, 48% of their mean size (1.77 eV without RPBE)", "signs": "agree"}, "desorption": {"about": "Whole, by detailed balance with an ideal gas, assuming that every collision sticks with no barrier, on 15 sites a nm². It may react sooner. The adsorbate's atoms vibrate harmonically on a rigid slab, with imaginary modes and those under 50 cm⁻¹ raised to that, which understates the entropy of what is loosely bound.", "°C": [200, 300, 400], "rev-vdW-DF2_zero_point_change_on_adsorbing_eV": -0.08, "free_energy_of_adsorption_at_10_Pa_eV": {"rev-vdW-DF2": [-0.51, -0.12, 0.26], "r²SCAN+rVV10": [-1.06, -0.68, -0.3], "optB88-vdW": [-0.46, -0.08, 0.3]}, "log10_rate_constant_per_s": {"rev-vdW-DF2": [-1.8, 2.5, 5.5], "r²SCAN+rVV10": [-7.7, -2.3, 1.3], "optB88-vdW": [-1.3, 2.9, 5.8], "range": [6.4, 5.2, 4.5]}, "unbound_at_this_structure_or_too_weakly_bound_for_a_rate_in": ["RPBE"]}, "in_rev-vdW-DF2": {"bonded": "C to 1 Co (×5); O to 1 Al; O to 1 Co; O to 1 Al and 1 Co", "bonds_to_the_slab_Å": {"C6–Co(s)": [2.07], "O7–Al(s)": [1.89], "C8–Co(s)": [2.11], "C10–Co(s)": [2.07], "O15–Co(s)": [1.95], "C34–Co(s)": [2.02], "O35–Co(s)": [2.01], "O35–Al(s)": [2.05], "C36–Co(s)": [2.13]}, "own_bonds_Å": {"C2–C6": 1.51, "Co1–O7": 1.94, "C6–O7": 1.43, "C6–C8": 1.44, "C8–C10": 1.48, "C10–C11": 1.51, "Co1–O15": 1.93, "C10–O15": 1.36, "C16–C20": 1.51, "Co1–O21": 1.87, "C20–O21": 1.28, "C20–C22": 1.4, "C22–C24": 1.4, "C24–C25": 1.51, "Co1–O29": 1.89, "C24–O29": 1.28, "C30–C34": 1.52, "Co1–O35": 1.94, "C34–O35": 1.46, "C34–C36": 1.46, "C36–C38": 1.46, "C38–C39": 1.5, "Co1–O43": 1.97, "C38–O43": 1.27}, "bader_charge_e": -1.98, "bader_charges_e": {"Co1": 1.36, "C2": 0.03, "C6": 0.3, "O7": -1.18, "C8": -0.18, "C10": 0.4, "C11": 0.01, "O15": -1.04, "C16": 0.02, "C20": 0.75, "O21": -1.07, "C22": -0.06, "C24": 0.74, "C25": 0.02, "O29": -1.08, "C30": 0.01, "C34": 0.2, "O35": -1.14, "C36": -0.23, "C38": 0.8, "C39": -0.0, "O43": -1.08}, "work_function_eV": {"clean": 5.01, "with_it": 3.56}, "d_band_centre_of_the_bonded_atoms_when_clean_eV": -0.72, "largest_move_of_a_slab_atom_Å": 0.22, "wavenumbers_cm-1": "32 41 52 63 78 88 99 100 106 111 119 126 162 169 183 188 211 216 221 226 231 236 247 253 254 262 270 278 304 308 332 342 358 375 389 410 422 434 443 454 475 481 493 518 540 551 563 577 608 631 650 655 657 676 743 750 760 779 807 877 881 929 934 936 940 984 986 995 999 1002 1008 1016 1016 1017 1020 1052 1054 1140 1149 1176 1190 1207 1227 1269 1323 1336 1338 1344 1346 1348 1350 1374 1394 1398 1399 1406 1410 1417 1418 1420 1423 1425 1427 1435 1453 1466 1509 1544 2911 2912 2919 2923 2949 2950 2964 2986 2987 2993 2996 2998 3003 3006 3010 3013 3015 3045 3050 3050 3116", "poses_and_their_eV_above_it_on_the_structures_mesh": [["C to 1 Co (×5); O to 1 Al; O to 1 Co; O to 1 Al and 1 Co", 0.0], ["C to 1 Co (×4); O to 1 Al; O to 1 Co; O to 1 Al and 1 Co; C to 1 Al", 0.01], ["C to 1 Co (×5); O to 1 Al; O to 1 Co; O to 1 Al and 1 Co", 0.23], ["C to 1 Co (×5); O to 1 Al; O to 1 Co (×2)", 0.36]], "structure_Å": "Co1 0.00 0.00 2.84; C2 -3.52 -1.35 2.85; H3 -3.11 -1.25 3.87; H4 -3.45 -2.42 2.58; H5 -4.58 -1.06 2.85; C6 -2.73 -0.48 1.90; O7 -1.37 -0.91 1.81; C8 -2.97 0.94 1.90; H9 -3.86 1.26 2.45; C10 -1.88 1.95 1.88; C11 -2.09 3.19 2.72; H12 -2.08 2.88 3.78; H13 -1.27 3.91 2.57; H14 -3.05 3.69 2.50; O15 -0.58 1.54 1.83; C16 0.43 -3.37 5.23; H17 0.01 -3.67 6.20; H18 1.53 -3.43 5.28; H19 0.10 -4.08 4.46; C20 0.00 -1.98 4.84; O21 0.44 -1.60 3.70; C22 -0.82 -1.22 5.68; H23 -1.10 -1.64 6.65; C24 -1.33 0.03 5.33; C25 -2.22 0.79 6.28; H26 -3.22 0.92 5.83; H27 -2.33 0.27 7.24; H28 -1.81 1.79 6.46; O29 -1.14 0.62 4.21; C30 3.02 -1.78 2.67; H31 4.11 -1.97 2.60; H32 2.48 -2.71 2.45; H33 2.79 -1.48 3.70; C34 2.68 -0.64 1.72; O35 1.26 -0.43 1.43; C36 3.29 0.65 2.05; H37 4.36 0.63 2.32; C38 2.55 1.48 2.99; C39 3.21 2.73 3.52; H40 4.30 2.72 3.36; H41 2.80 3.59 2.96; H42 2.97 2.87 4.58; O43 1.43 1.19 3.50; Co(s) -3.40 0.08 0.03; Al(s) -1.10 -0.87 -0.06; Co(s) -1.12 1.79 -0.04; Co(s) 3.54 0.04 0.03; Al(s) 1.21 0.95 -0.09; Co(s) 1.28 -1.61 -0.19"}, "run_times": ["a search for a fragment's poses with the learned potential PET-MAD (155 atoms): 3,262 s on 16 vCPUs (AMD EPYC).", "relaxations with a learned potential, and not DFT (155 atoms): 46 s on one shared H100.", "rev-vdW-DF2 relaxation of a slab, 5 runs (112 to 155 atoms): 90 to 1,900 s each on 16 vCPUs (AMD EPYC, Intel Xeon).", "rev-vdW-DF2 single point on a slab, with a search for lower electronic states, 4 runs (112 to 155 atoms): 52 to 1,877 s each on 16 vCPUs (AMD EPYC).", "r²SCAN+rVV10 single point on a slab, with a search for lower electronic states, 2 runs (112 to 155 atoms): 224 to 233 s each on 16 vCPUs (AMD EPYC).", "optB88-vdW single point on a slab, with a search for lower electronic states, 2 runs (112 to 155 atoms): 51 to 88 s each on 16 vCPUs (AMD EPYC, Intel Xeon).", "RPBE single point on a slab, with a search for lower electronic states, 2 runs (112 to 155 atoms): 42 to 48 s each on 16 vCPUs (AMD EPYC).", "rev-vdW-DF2 force constants of an adsorbate by finite differences in the DFT code, 8 runs (155 atoms): 942 to 2,343 s each on 16 vCPUs (AMD EPYC, Intel Xeon)."]}